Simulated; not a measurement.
{"formula": "ZnS", "space_group": "P6_3mc", "property": "surface energy and band edges", "of": {"face": "(1 0 -1 0)", "termination": "Zn7S7, with Zn6S6 at 1.10 Å beneath it as cut"}, "method": {"name": "r²SCAN on a slab", "program": "dft", "known_error": "In our r²SCAN tests on ten faces, ionisation energies were 0.8 eV too low on average and up to 1.7 (MgO and ZnO), and seven faces' affinities 0.4 eV off on average and up to 1.2; the surface energy is untested."}, "notes": ["The band edges are the crystal's own, and leave out the face's states in the gap.", "The cut breaks 11.8 Zn–S (2.33 to 2.34 Å) bonds per nm², for the two new faces together.", "The slab is bare and stoichiometric. A learned potential (PET-OMat) chose its cut and starting positions, from which r²SCAN relaxed it, with its middle held. A reconstruction may have been missed.", "The remaining notes are on the crystal's structure and ground state.", "The gap in r²SCAN is typically 20 to 30% too narrow, by our tests."], "caution": "Some of these results are doubtful; see the notes after them.", "structure": {"cell": {"a": 3.811, "c": 62.244}, "sites": [["Zn", "2a", 0, 0, 0], ["Zn", "2a", 0, 0, 0.15], ["Zn", "2a", 0, 0, 0.2999], ["Zn", "2b", "1/3", "2/3", 0.05], ["Zn", "2b", "1/3", "2/3", 0.1999], ["Zn", "2b", "1/3", "2/3", 0.3499], ["Zn", "2b", "1/3", "2/3", 0.45], ["Zn", "2b", "1/3", "2/3", 0.6], ["Zn", "2b", "1/3", "2/3", 0.7499], ["Zn", "2b", "1/3", "2/3", 0.9], ["S", "2a", 0, 0, 0.0375], ["S", "2a", 0, 0, 0.1874], ["S", "2a", 0, 0, 0.3374], ["S", "2b", "1/3", "2/3", 0.0875], ["S", "2b", "1/3", "2/3", 0.2374], ["S", "2b", "1/3", "2/3", 0.3874], ["S", "2b", "1/3", "2/3", 0.4875], ["S", "2b", "1/3", "2/3", 0.6375], ["S", "2b", "1/3", "2/3", 0.7874], ["S", "2b", "1/3", "2/3", 0.9375]], "relaxed_in": "r²SCAN", "starting_structure": "a calculated one from the Materials Project", "slab": {"atoms": 240, "thickness_A": 19.8, "surface_cell": {"a": 3.81, "b": 62.24, "gamma": 90.0}}}, "values": {"surface_energy_J_per_m2": 0.98, "ionisation_energy_eV": 6.61, "electron_affinity_eV": 3.91, "gap_at_face_eV": 0.83, "filled_surface_states_above_valence_top_eV": 1.88, "tensile_surface_stress_averaged_over_directions_N_per_m": -0.2, "outer_atoms_move_out_from_slab_middle_A": {"Zn": {"least": -0.89, "greatest": -0.36}, "S": 0.23}}, "measured": ["Measured on ZnS (zincblende, F-43m): electron affinity 3.9 eV.", "Measured on ZnS (phase not stated): electron affinity 3.9 eV (300 K).", "Measured on ZnS (cubic, F-43m): electron affinity 3.9 eV (298 K).", "Measured on ZnS (phase not stated): ionisation energy 7.6 eV.", "Measured on ZnS (phase not stated): ionisation energy 7.5 eV (photothreshold).", "Measured on ZnS (phase not stated): ionisation energy 7.5 eV."], "ground_state": {"method": "r²SCAN", "program": "dft", "energy_above_hull_meV_per_atom": 0, "magnetic_order": "none"}, "notes_on_the_results": {"notes": ["Relaxing moves Zn atoms by up to 1.1 Å, so the values are of a face that has rearranged, and may no longer end as it was cut.", "A calculation of the band edges in HSE06 failed.", "Another cut of this face gives 0.9 J/m², as the mean of its two sides."]}, "run_times": {"this_property": ["The learned potential PET-OMat, first guess at the structure, which DFT may not use (40 atoms): 10 s on 4 vCPUs (AMD EPYC).", "The learned potential PET-OMat, screening and relaxations of candidate slabs, 8 runs: from 8 s (at most 128 atoms) to 4.1 min (at most 200 atoms, 4 faces) on 16 vCPUs, summing to 14 min.", "r²SCAN single point, 22 runs: from 28 s (40 atoms, 48 k-points) to 21 min (240 atoms, 6 k-points, cell with vacuum) on 16 vCPUs (AMD EPYC), summing to 2.7 h.", "r²SCAN single point, 7 runs (240 atoms, 15 k-points, cell with vacuum): 12 to 27 min each on 32 vCPUs, summing to 2.3 h.", "r²SCAN relaxation in a fixed cell, 4 runs (cell with vacuum): from 3.7 min (160 atoms, 5 k-points, 6 steps) to 11 min (240 atoms, 6 k-points, 5 steps) on 16 vCPUs (AMD EPYC), summing to 27 min.", "r²SCAN single point with band energies, 2 runs (240 atoms, 8 k-points, bands at 15 k-points, cell with vacuum): 11 to 14 min each on 32 vCPUs (AMD EPYC).", "r²SCAN single point with band energies (40 atoms, 36 k-points, bands at 1 k-point): 34 s on 4 vCPUs (AMD EPYC).", "HSE06 single point (40 atoms, 36 k-points): 64 s on 32 vCPUs (AMD EPYC).", "HSE06 single point, out of memory, 2 runs (160 atoms, 5 k-points, cell with vacuum): 63 to 81 s each on 16 vCPUs (AMD EPYC).", "Together these used 143 vCPU-hours.", "These runs were for 8 cuts of its faces together."]}}